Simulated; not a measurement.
{"formula": "LaAl2CmO6", "space_group": "Imm2", "property": "relaxed structure and formation energy", "method": {"name": "r²SCAN", "program": "dft", "known_error": "On compounds of Pa to Cm in our tests, with or without rVV10, it missed over 50 measured formation enthalpies by 0.07 to 0.08 eV per atom and 147 volumes by 2.2% on average."}, "notes": ["DFT took every step of the relaxation. No distortion of lower symmetry was looked for, except any that an order of spins or orbitals brings, so the crystal may be unstable against one.", "The values with spin–orbit coupling rest on a further run, with no atom moved and the spins started along c. All the others leave it out. With Pa to Cm we haven't tested the coupling's effect on the formation energy against measurement, and it can differ much between functionals and between programs.", "The hull is built from a list of measured and predicted phases of these elements, in the same method. Most of those were relaxed by a learned potential and then loosely by DFT, which in a few left the potential's cell as it was.", "In our tests the cohesive energies of Th to Cm missed by up to 1 eV per atom.", "The density takes Cm's mass number as 247.", "A label such as O1 counts that element's sites, in the structure's order.", "Our list of phases has no other structure of this formula, so none was compared.", "Nearly all the compounds of Cm from which the hull is built are copies of like elements' compounds, so a missing competing phase is likelier than usual.", "Curium has no stable isotope, so this crystal is radioactive.", "The gap in r²SCAN is typically 20 to 30% too narrow, by our tests.", "With spin–orbit coupling a gap in r²SCAN is usually too narrow, so it needn't be nearer the real one than the gap without.", "r²SCAN can choose the wrong magnetic order, or give one to a crystal that really has none."], "caution": "Some of these results are doubtful; see the notes after them.", "values": {"formation_energy_eV_per_atom": -3.54, "energy_above_hull_meV_per_atom": 5, "cohesive_energy_eV_per_atom": 6.73, "band_gap_eV": 3.7, "gap_is_direct": true, "least_direct_gap_eV": 3.7, "density_g_per_cm3": 8.28, "volume_Å3_per_atom": 10.75, "magnetic_order": "ferromagnetic", "kind_of_order_is_decided_in_this_method": false, "net_moment_μB_per_formula_unit": 7.0, "formation_energy_with_spin_orbit_eV_per_atom": -3.531, "band_gap_with_spin_orbit_eV": 3.34, "dimensions_of_bonding": 3, "is_polar": true, "nearest_neighbours_Å": {"Al–O": 1.9, "Cm–O": 2.39, "La–O": 2.42}, "neighbours": {"La": "12 O at 2.42 to 2.94 Å [LaO₁₂ cuboctahedron]", "Al": "6 O (3 at 1.90 and 3 at 1.91 Å) [AlO₆ octahedron]", "Cm": "12 O at 2.39 to 2.97 Å [CmO₁₂ cuboctahedron]", "O1": "2 Al at 1.90 Å (164° apart), 2 La at 2.42 and 2.94 Å and 2 Cm at 2.68 Å", "O2": "2 Al at 1.91 Å (160° apart), 2 Cm at 2.39 and 2.97 Å and 2 La at 2.68 Å", "O3": "2 Al at 1.90 and 1.91 Å (167° apart), 2 Cm at 2.47 and 2.87 Å and 2 La at 2.54 and 2.81 Å"}, "shortest_distances_of_other_pairs_Å": {"Al–Cm": 3.25, "La–Al": 3.26, "La–Cm": 3.75, "Al–Al": 3.76}, "lowest_mixture_of_other_formulas": [{"formula": "AlCmO3", "space_group": "R-3c", "share_of_atoms": 0.5, "formation_energy_eV_per_atom": -3.473, "structure_is_by_analogy": true}, {"formula": "LaAlO3", "space_group": "R-3c", "share_of_atoms": 0.5, "formation_energy_eV_per_atom": -3.617, "structure_is_from": "the Materials Project"}], "energy_above_that_mixture_meV_per_atom": 5}, "structure": {"cell": {"a": 5.328, "b": 7.532, "c": 5.359}, "sites": [["La", "2a", 0, 0, 0], ["Al", "4d", 0, 0.2499, 0.4991], ["Cm", "2b", 0, 0.5, 0.9923], ["O", "2a", 0, 0, 0.549], ["O", "2b", 0, 0.5, 0.4383], ["O", "8e", 0.2459, 0.2793, 0.754]], "relaxed_in": "r²SCAN", "before_relaxation": {"source": "a guess, made by putting other elements into another crystal's structure, with its cell estimated from like compounds, by learned potentials and a fit to DFT's volumes", "space_group": "Imm2", "cell": {"a": 5.309, "b": 7.504, "c": 5.329}, "sites": [["La", "2a", 0, 0, 0], ["Al", "4d", 0, 0.25, 0.4981], ["Cm", "2b", 0, 0.5, 0.9925], ["O", "2a", 0, 0, 0.5513], ["O", "2b", 0, 0.5, 0.4372], ["O", "8e", 0.2472, 0.28, 0.7515]]}}, "notes_on_the_results": {"notes": ["The lowest orders that were compared lie within 1 meV per magnetic atom of each other, so in this method the crystal would order only below about 10 K, if at all, unless other pairs of spins couple more strongly.", "Through its 12 O, La shares faces with 8 Al and 6 Cm, and corners with 12 La. Through its 6 O, Al shares faces with 4 La and 4 Cm, and corners with 6 Al (Al–O–Al 160 to 167°). Through its 12 O, Cm shares faces with 6 La and 8 Al, and corners with 12 Cm.", "The formation energy is relative to double hcp La, fcc Al, antiferromagnetic distorted double hcp Cm and O₂ molecules.", "The relaxed crystal is itself among the listed phases, one built by analogy with a form of CeNdAl₂O₆.", "The magnetic order is undecided, since the lowest states are too close to rank with confidence.", "The gap depends on the order: in r²SCAN and on the same k-points, another state, with opposed spins and no net moment, has a gap that is 0.46 eV wider.", "The band gap is direct, at Γ. Both edges of the gap belong to the majority spin."]}, "run_times": {"relaxation_and_ground_state": ["r²SCAN single point, 9 runs (spin-polarised): from 9 s (10 atoms, 4×4×4 k-mesh, light settings) to 43 s (20 atoms, 32 k-points, light settings) on 4 vCPUs, summing to 3.6 min.", "r²SCAN single point (20 atoms, 192 k-points, spin-polarised): 25 s on 16 vCPUs (Intel Xeon).", "r²SCAN relaxation (10 atoms, 108 k-points, spin-polarised, 7 steps): 3.1 min on 4 vCPUs (Intel Xeon).", "r²SCAN single point with band energies (10 atoms, 384 k-points, bands at 95 k-points, spin-polarised): 24 s on 16 vCPUs (Intel Xeon).", "r²SCAN single point with band energies, 2 runs (10 atoms, spin-polarised): 24 s (4×4×4 k-mesh, bands at 12 k-points) and 77 s (384 k-points, bands at 4 k-points) on 4 vCPUs (Intel Xeon).", "r²SCAN+SOC single point with band energies (10 atoms, 4×4×4 k-mesh, bands at 12 k-points): 2.0 min on 4 vCPUs (Intel Xeon).", "r²SCAN+SOC single point with band energies (10 atoms, 4×4×4 k-mesh, with a search for the band edges over many further k-points): 1.9 min on 16 vCPUs (Intel Xeon).", "Together these used 84 vCPU-minutes."]}}